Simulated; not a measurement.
{"formula": "CsVPS5", "space_group": "P-1", "property": "refractive index and optical absorption", "method": {"name": "r²SCAN+rVV10 by independent particles, moved to HSE06's gap, without excitons, local fields, phonons or spin–orbit coupling", "program": "dft", "known_error": "We have no test on magnets, and in our tests on 54 other crystals with direct gaps over 1.2 eV, it missed the refractive index measured below the gap by 3% on average."}, "notes": ["HSE06 can open a false gap in a magnetic chalcogenide, pnictide or intermetallic compound of V, Cr, Fe, Co or Ni that is really a metal, or make a real gap far too wide: in one of our tests three times the measured one.", "The onsets share the error of HSE06's gap. In our tests on 44 magnetic insulators of 3d metals, HSE06 missed the measured gap, mostly an edge of absorption, by 0.7 eV on average, and was usually too wide.", "Coordinates of k are in the reciprocal axes of the conventional cell.", "The remaining notes are on the crystal's structure and ground state.", "r²SCAN+rVV10 can choose the wrong magnetic order, or give one to a crystal that really has none."], "caution": "Some of these results are doubtful; see the notes after them.", "values": {"refractive_index_at_long_wavelengths": 2.39, "electronic_permittivity": 5.7, "refractive_index_at_589_nm": 2.36, "refractive_index_at_589_nm_by_polarisation": {"at 20° from a": 2.31, "at 38° from b": 2.33, "at 47° from c": 2.46}, "birefringence_at_long_wavelengths": 0.422, "birefringence_at_589_nm": 0.153, "abbe_number": null, "onset_of_direct_absorption_at_1_per_μm_eV": 1.59, "onset_above_band_gap_eV": 0.1, "onset_of_direct_absorption_at_10_per_μm_eV": 1.69, "direct_absorption_at_589_nm_per_μm": 3.3, "efficiency_of_an_ideal_solar_cell_0.5_μm_thick_by_direct_absorption_percent": 27.8}, "structure": {"cell": {"a": 6.985, "b": 6.84, "c": 9.088, "alpha": 100.77, "beta": 104.6, "gamma": 92.54}, "sites": [["Cs", "2i", 0.1853, 0.2369, 0.5019], ["V", "2i", 0.2114, 0.9996, 0.0007], ["P", "2i", 0.4019, 0.7901, 0.7314], ["S", "2i", 0.0333, 0.8445, 0.1256], ["S", "2i", 0.193, 0.6824, 0.828], ["S", "2i", 0.3195, 0.7373, 0.5014], ["S", "2i", 0.3346, 0.3159, 0.1715], ["S", "2i", 0.452, 0.089, 0.8408]], "relaxed_in": "r²SCAN+rVV10", "starting_structure": "a guess, made by putting other elements into another crystal's structure, and relaxing or resizing it with learned potentials"}, "ground_state": {"method": "r²SCAN+rVV10", "program": "dft", "energy_above_hull_meV_per_atom": 7, "magnetic_order": "ferromagnetic", "kind_of_order_is_decided_in_this_method": false}, "notes_on_the_results": {"notes": ["Every transition is moved up by 1.10 eV, which makes the least direct gap 1.59 eV, as in HSE06. The band gap in HSE06 is 1.49 eV, and without phonons nothing is absorbed between the two.", "The transition across r²SCAN+rVV10's least direct gap, at a point near k = (0.22, 0.48, −0.2), is forbidden or nearly so: its Kane energy 2|p|²/m is under 0.01 eV. No transition at that point up to 3.0 eV higher has a mean Kane energy of 1 eV. But absorption is strong just above that gap, so the transition across the least direct gap doesn't describe the edge.", "Some polarisation reaches 1 per μm at 1.59 eV, and at 2.59 eV all of them do, a spread of 1.00 eV. The first polarisation lies at 46° from b and the last at 14° from c, 57° apart.", "Up to 9 eV, the mean ε₂, smoothed by 0.1 eV, has 7 peaks, of which the lowest in energy and the most prominent are 2.3 at 1.7 eV, 3.0 at 2.7 eV, 3.5 at 3.7 eV and 4.7 at 5.2 eV.", "Light of 589 nm lies above the direct gap, so the index there is the real part of a complex one, which we haven't tested and which can change fast with the wavelength. The mean index rises by 0.3854 from 656 to 486 nm, for an Abbe number of 3.6, which doesn't count, since the crystal absorbs at or near those wavelengths.", "Sunlight (AM1.5G) offers 29.2 mA/cm² above the band gap of 1.49 eV, of which a film 500 nm thick on a mirror, with no reflection at its front, absorbs 25.3 by direct transitions. With only the radiative loss of a perfect absorber with that gap, a film's efficiency would be 27.8%. That is as uncertain as the absorption near the edge.", "The shift exceeds the gap that it corrects, so the strength of the absorption near the edge is uncertain. Where that absorption is strong, the index is uncertain too, even at long wavelengths. In a magnet one shift for all transitions is crude, and those within an ion's own shell, which colour many such crystals, are missing.", "The remaining notes are on the crystal's structure and ground state.", "The crystal's relaxation moved far from the starting structure.", "The magnetic order is undecided, since the lowest states are too close to rank with confidence.", "Calculated moments can open a gap as narrow as this crystal's in one that is really a metal, as r²SCAN's do in TaSe₂, though a real gap may also be wider."]}, "run_times": {"this_property": ["HSE06 single point with band energies (16 atoms, 18 k-points, bands at 8 k-points, spin-polarised): 43 s on 16 vCPUs (AMD EPYC).", "r²SCAN+rVV10 single point with independent-particle optics (16 atoms, 112 k-points, 143 bands, k·p interpolation between the k-points, spin-polarised): 2.5 min on 16 vCPUs (Intel Xeon).", "r²SCAN+rVV10 single point with independent-particle optics (16 atoms, 112 k-points, 1 k-point for the optics, 31 empty bands, spin-polarised): 7.6 min on 16 vCPUs (Intel Xeon).", "Together these used 2.9 vCPU-hours."]}}